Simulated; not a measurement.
{"formula": "CsPbI2Br", "space_group": "Pnma", "property": "the band gap in LAK, TASK, mTASK or HLE17, semilocal stand-ins for a hybrid", "method": {"name": "a meta-GGA made for gaps, starting from the crystal as relaxed in r²SCAN+rVV10", "program": "VASP 6.6.1", "settings": {"functional": "mTASK"}, "run_in": "mTASK", "in_general": "Each meta-GGA is self-consistent on the ground state's structure and magnetic order, without spin–orbit coupling. Against measured gaps, our mean signed errors for s–p semiconductors and for insulators over 4.5 eV were: TASK +0.1 and −0.5 eV, mTASK +0.4 and +0.5, LAK −0.2 and −2.4, HLE17 −0.3 and −1.7, and r²SCAN −0.6 and −2.5. All were low for oxides with empty d shells, and TASK averaged −0.7 in oxides and fluorides. VASP gives the levels, and our own scripts find the band edges. Any check in GPAW calls Libxc through a wrapper of our own for LAK and HLE17, and makes some of its PAW files afresh.", "caveats": ["With Tl, Pb or Bi, mTASK's gaps lay 1.0 eV over the measured ones on average in our six tests, partly for want of spin–orbit coupling.", "The real perovskite has I and Br mixed. This is an ordered model of it."]}, "notes": ["With Tl, Pb or Bi, mTASK's gaps lay 1.0 eV over the measured ones on average in our six tests, partly for want of spin–orbit coupling."], "structure": {"cell": {"a": 8.96, "b": 11.59, "c": 8.555}, "sites": [["Cs", "4c", 0.0803, 0.25, 0.5038], ["Pb", "4a", 0, 0, 0], ["I", "8d", 0.2025, 0.5485, 0.6979], ["Br", "4c", 0.4802, 0.25, 0.5877]], "relaxed_in": "r²SCAN+rVV10", "starting_structure": "a guess, made by putting Br on a third of the I sites of the black orthorhombic CsPbI3 from the Crystallography Open Database"}, "values": {"band_gap_in_mTASK_in_eV": 3.14, "excess_of_the_least_direct_gap_over_the_band_gap_in_mTASK_in_eV": 0}, "notes_on_the_results": {"notes": ["Band gap in mTASK, by VASP, on the structure that r²SCAN+rVV10 gave: 3.14 eV, direct, at Γ.", "Band gap in r²SCAN+rVV10 itself, by our DFT code in the ground state: 2.13 eV, direct, at Γ."]}, "run_times": {"this_calculation": ["VASP, mTASK ground state and band-edge search (20 atoms, 18 k-points): 14 min on 16 vCPUs (AMD EPYC)."]}}